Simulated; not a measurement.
{"formula": "PtSi3P2", "space_group": "P1", "property": "surface energy and band edges", "of": {"face": "(0 1 4)", "terminations": ["PtSi3P2, with PtSi3P2 at 1.85 Å beneath it as cut", "PtSi3P2, with PtSi3P2 at 1.85 Å beneath it as cut"]}, "method": {"name": "r²SCAN on a slab, with HSE06 for the band edges that are marked so", "program": "dft", "known_error": "In our tests on ten faces, ionisation energies were on average 0.4 eV off in HSE06 and 0.8 in r²SCAN, and up to 1.1 and 1.7 too low (MgO), and seven faces' affinities 0.3 and 0.4 eV off on average, and up to 0.9 and 1.2; the surface energy is untested."}, "notes": ["The band edges given are the crystal's own.", "Broken Si–P bonds may be left dangling, and a face that rebonds can have a far lower energy and other band edges.", "The surface stress is rough: in our test on one face of a metal, it went from 0.8 to 1.9 N/m with the mesh and the thickness.", "The slab's two sides end in the same planes, but their atoms may lie differently, so its energy and stress are their means, and any pair of numbers has one for each.", "The slab is bare and stoichiometric. A learned potential (PET-OMat) chose its cut and starting positions, from which r²SCAN relaxed it, with its middle held. A reconstruction may have been missed.", "The values leave out spin–orbit coupling."], "caution": "Some of these results are doubtful; see the notes after them.", "values": {"mean_surface_energy_J_per_m2": 1.58, "ionisation_energy_eV": [5.33, 5.31], "electron_affinity_eV": [4.62, 4.6], "ionisation_energy_hse06_eV": [5.49, 5.45], "electron_affinity_hse06_eV": [4.47, 4.43], "work_function_eV": [4.9, 4.88], "mean_tensile_surface_stress_averaged_over_directions_N_per_m": 0.3, "outer_atoms_move_out_from_slab_middle_A": [{"Si": {"least": -0.5, "greatest": 0.31}, "P": {"least": 0.03, "greatest": 0.37}, "Pt": -0.28}, {"Si": {"least": -0.44, "greatest": 0.34}, "P": {"least": 0.12, "greatest": 0.43}, "Pt": -0.29}]}, "structure": {"cell": {"a": 4.868, "b": 5.502, "c": 8.104, "alpha": 91.51, "beta": 93.48, "gamma": 108.03}, "sites": [["Pt", "1a", 0, 0, 0], ["Pt", "1a", 0.1471, 0.283, 0.442], ["Si", "1a", 0.2045, 0.7375, 0.8379], ["Si", "1a", 0.3245, 0.0389, 0.2457], ["Si", "1a", 0.5012, 0.3092, 0.6743], ["Si", "1a", 0.7083, 0.6155, 0.1107], ["Si", "1a", 0.8134, 0.2471, 0.1961], ["Si", "1a", 0.8156, 0.8932, 0.5152], ["P", "1a", 0.339, 0.403, 0.9203], ["P", "1a", 0.4431, 0.682, 0.3273], ["P", "1a", 0.6423, 0.9778, 0.7593], ["P", "1a", 0.9427, 0.5554, 0.6046]], "relaxed_in": "r²SCAN", "starting_structure": "a calculated one from the Materials Project", "slab": {"atoms": 108, "thickness_A": 16.7, "surface_cell": {"a": 4.87, "b": 22.84, "gamma": 93.6}}}, "ground_state": {"method": "r²SCAN", "program": "dft", "energy_above_hull_meV_per_atom": 0, "magnetic_order": "none"}, "notes_on_the_results": {"notes": ["The slab has no gap, because its faces have states of their own or charge passes between them. Moments or a larger reconstruction could open a gap and lower the energy.", "HSE06 was run on a mesh that is coarse for a slab with no gap, so its band edges are less sure.", "The cut breaks 5.4 Pt–Si (2.40 to 2.46 Å), 5.4 Si–P (2.24 to 2.33 Å) and 1.8 Pt–P (2.44 to 2.51 Å) bonds per nm², for the two new faces together.", "Another cut of this face gives 1.64 J/m², as the mean of its two sides.", "The remaining notes are on the crystal's structure and ground state.", "At its size, the gap in r²SCAN is typically 20 to 40% too narrow, by our tests, and can be under half the real one."]}, "run_times": {"this_property": ["The learned potential PET-OMat, first guess at the structure, which DFT may not use (12 atoms): 11 s on 4 vCPUs (AMD EPYC).", "The learned potential PET-OMat, screening and relaxations of candidate slabs, 5 runs (at most 128 atoms): from 70 s (1 face) to 6.8 min (18 faces) on 16 vCPUs (AMD EPYC), summing to 15 min.", "r²SCAN single point, 43 runs: from 13 s (12 atoms, 180 k-points) to 7.0 min (144 atoms, 24 k-points, cell with vacuum) on 16 vCPUs, summing to 1.8 h.", "r²SCAN relaxation in a fixed cell, 15 runs (cell with vacuum): from 44 s (48 atoms, 8 k-points, 6 steps) to 12 min (108 atoms, 16 k-points, 14 steps) on 16 vCPUs (AMD EPYC), summing to 48 min.", "r²SCAN single point with band energies (72 atoms, 50 k-points, bands at 22 k-points, cell with vacuum): 3.8 min on 16 vCPUs (AMD EPYC).", "r²SCAN single point with band energies, 2 runs (12 atoms, bands at 1 k-point): 21 s (80 k-points) and 24 s (96 k-points) on 4 vCPUs (AMD EPYC).", "HSE06 single point with band energies (12 atoms, 80 k-points, bands at 7 k-points): 50 s on 16 vCPUs (Intel Xeon).", "HSE06 single point, 5 runs (cell with vacuum): from 28 min (48 atoms, 8 k-points) to 53 min (72 atoms, 5 k-points) on 16 vCPUs (AMD EPYC), summing to 3.4 h.", "Together these used 101 vCPU-hours.", "These runs were for 8 cuts of its faces together."]}}